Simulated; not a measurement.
{"formula": "Sr2CaO3", "space_group": "P-3m1", "property": "Raman spectrum", "method": {"name": "harmonic modes at Γ, from force constants, Born charges and Raman tensors by perturbation theory in r²SCAN, with Placzek's formula for a powder's areas at 532 nm and 300 K, off resonance", "program": "The DFT code, with our own scripts for the modes, their symmetries and their areas", "known_error": "In our tests on 40 insulators, half of 110 measured Raman lines were met within 1.4%, and nine in ten within 7%; the line of largest area was the one that is measured strongest in 8 of 10 crystals (whose spectra we took from memory), and no efficiency was set against a measured one."}, "notes": ["Strongest means of largest area. Widths aren't calculated, and a narrow line may stand taller.", "Only a few kinds of bond are examined in naming a mode's motion, so it may also stretch others.", "The remaining notes are on the crystal's structure and ground state.", "The gap in r²SCAN is typically 20 to 30% too narrow, by our tests."], "structure": {"cell": {"a": 3.561, "c": 8.746}, "sites": [["Sr", "2d", "1/3", "2/3", 0.327], ["Ca", "1a", 0, 0, 0], ["O", "1b", 0, 0, 0.5], ["O", "2d", "1/3", "2/3", 0.8459]], "relaxed_in": "r²SCAN", "starting_structure": "a calculated one from the Open Quantum Materials Database"}, "values": {"lines_allowed_by_symmetry": 4, "strongest_line_cm-1": 460, "strongest_line_percent_of_area": 77, "strongest_line_efficiency_1e-9_per_cm_per_sr": 3.4, "total_efficiency_1e-9_per_cm_per_sr": 4.4, "lines": [{"frequency_cm-1": 100, "symmetry": "Eg", "area_percent_of_strongest": 4, "kinetic_energy_and_motion": "Sr 97%"}, {"frequency_cm-1": 200, "symmetry": "A1g", "area_percent_of_strongest": 19, "kinetic_energy_and_motion": "Sr 93%"}, {"frequency_cm-1": 272, "symmetry": "Eg", "area_percent_of_strongest": 6, "kinetic_energy_and_motion": "O 97%"}, {"frequency_cm-1": 460, "symmetry": "A1g", "area_percent_of_strongest": 100, "kinetic_energy_and_motion": "O 93%; stretches Sr–O"}], "optical_modes_by_where_symmetry_allows_them": {"Raman": "2A1g + 2Eg", "infrared": "3A2u + 3Eu"}, "mean_electronic_permittivity": 3.53}, "ground_state": {"method": "r²SCAN", "program": "dft", "energy_above_hull_meV_per_atom": 25, "magnetic_order": "none"}, "notes_on_the_results": {"notes": ["In the vibration at 460 cm⁻¹, with the largest move of an atom taken as 0.1 Å, the first-order changes of length include +0.05 Å for Ca–O (2.46 Å long) and −0.07 to +0.01 Å for Sr–O (2.55 Å long).", "For the three strongest lines, the sites with at least 15% of the kinetic energy are: O2 (93%) in the A1g line at 460 cm⁻¹; Sr (93%) in the A1g line at 200 cm⁻¹; O2 (97%) in the Eg line at 272 cm⁻¹. An element's sites are numbered in the structure's order.", "A separate calculation of its harmonic spectrum, by frozen waves, found no imaginary mode at its own wavevectors."]}, "run_times": {"this_property": ["r²SCAN DFPT Γ-point phonons, permittivity and Born charges with their ground state (6 atoms, 144 k-points, further k-points of its own for the field's response): 26 s on 4 vCPUs (AMD EPYC).", "r²SCAN DFPT Raman tensors and χ⁽²⁾ with their ground state (6 atoms, 50 k-points, 147-point k-mesh for the density and further k-points of its own for the field's response): 23 s on 16 vCPUs (Intel Xeon).", "Together these used 7.9 vCPU-minutes."]}}